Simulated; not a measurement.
{"formula": "Ca4Si2O7F2", "space_group": "P2_1/c", "property": "point defect", "of": {"defect": "O vacancy", "site": ["O", "4e", 0.3024, 0.5447, 0.8374]}, "method": {"name": "HSE06 supercell at one k-point, with the atoms held where r²SCAN left them after a search in PBEsol, and corrected for its size", "program": "VASP 6.6.1, with our DFT code for the band gap and the permittivities, and pydefect 0.10.1 for the correction", "known_error": "Seven anion vacancies' levels were 0.5 eV from measured ones on average."}, "notes": ["Only the nearest neighbours are listed, so longer bonds may be left out.", "The remaining notes are on the crystal's structure and ground state.", "The gap in r²SCAN is typically 20 to 30% too narrow, by our tests."], "caution": "Some of these results are doubtful; see the notes after them.", "structure": {"cell": {"a": 7.524, "b": 10.527, "c": 10.88, "beta": 109.5}, "sites": [["Ca", "4e", 0.0296, 0.0847, 0.3159], ["Ca", "4e", 0.1639, 0.6326, 0.586], ["Ca", "4e", 0.3298, 0.1351, 0.9239], ["Ca", "4e", 0.4703, 0.5964, 0.2007], ["Si", "4e", 0.227, 0.194, 0.6326], ["Si", "4e", 0.3477, 0.6918, 0.8778], ["O", "4e", 0.0887, 0.2358, 0.4904], ["O", "4e", 0.2184, 0.0467, 0.67], ["O", "4e", 0.2291, 0.2187, 0.2559], ["O", "4e", 0.2209, 0.7195, 0.2599], ["O", "4e", 0.3024, 0.5447, 0.8374], ["O", "4e", 0.3612, 0.7324, 0.0242], ["O", "4e", 0.4363, 0.2292, 0.6209], ["F", "4e", 0.0748, -0.0005, 0.8968], ["F", "4e", 0.4274, 0.505, 0.6003]], "relaxed_in": "r²SCAN", "starting_structure": "a measured one from the Crystallography Open Database"}, "values": {"host_band_gap_eV": 6.45, "stable_charges": null, "transition_levels": [{"charges": "+2/0", "above_valence_band_eV": 4.03, "below_conduction_band_eV": 2.42}]}, "ground_state": {"method": "r²SCAN", "program": "our DFT code", "energy_above_hull_meV_per_atom": 0, "magnetic_order": "none"}, "notes_on_the_results": {"notes": ["Charges from +2 to 0 were calculated, in a supercell of 120 atoms whose images lie 11.0 Å apart. There, at one mean-value k-point, away from Γ, VASP relaxed about 14 defect structures with PBEsol, and then, with r²SCAN, the best at each charge that the defect held. A relaxation stops, often at its first step in the second functional, once it is predicted to gain under 4 meV more in the first or 8 meV in the second, and that gain is counted. One that runs out of steps may have up to 50 meV left. The size correction (after Kumagai and Oba) uses a static permittivity of 7.8 to 9.0 by axis. Of three sites it is on the one that is lowest at a charge of +2, by 0.39 and 0.55 eV in PBEsol. Its other charges were started only there, and on another site its levels may differ. Of the seven sites that O has, only three were calculated.", "VASP then ran HSE06 on three of the defect's structures and on the perfect cell, with the atoms held. Those are the states that were stable in r²SCAN or might become so, and the hybrid hasn't tested any other charge. The valence-band top is the perfect cell's highest level, moved by r²SCAN's step from its k-point to the true top, and the gap of 6.5 eV is HSE06's by our DFT code.", "The level (+2/0) lies 4.03 eV above the valence-band top and 2.42 eV below the conduction-band bottom. It takes more than one electron at once (negative U), and there the charge +1 lies 0.75 eV higher.", "Counting from the valence-band top, the study from r²SCAN's energies, in the same gap, has (+2/0) at 3.93 eV.", "At a charge of +2, one O atom nearby moves 2.1 Å, to lie between two empty sites, and then has 1 Si at 1.59 Å and 2 Ca at 2.33 to 2.37 Å, while 2 other O atoms move 2.0 to 2.1 Å towards the site. At a charge of 0, its nearest Si (at first 1.61 Å away) moves about 0.2 Å inwards.", "No run was made at a negative charge, since the search stops where PBEsol shows no level of the defect's own for more electrons, so such a state isn't ruled out.", "HSE06 often makes so wide a gap too narrow, by a few tenths of an eV or, in the widest, by over 2 eV, so levels may lie further from one edge or both than is given, and one just inside the true gap may be missed.", "At +2 the search also started with the cation that has lost its O bonded to another anion nearby. The sites were compared without such starts, which only the reported one had. Where that left a charge with several likely forms, r²SCAN relaxed each, and chose among them. A lower form that none of the starts leads to isn't ruled out.", "Separate calculations, on this crystal or similar ones, suggest that, at a charge of +2, the vacancy may have a lower structure than this search found, in which an atom of another element has left its own site for the empty one. So the values that this is estimated to change most aren't given, and others may be off by some tenths of an eV. The other values and notes are for the structures that were found, which may persist behind a barrier that wasn't calculated."]}, "run_times": {"this_property": ["Our DFT code, r²SCAN single point (60 atoms, 20 k-points): 13 s on 16 vCPUs (AMD EPYC).", "Our DFT code, HSE06 single point with band energies (60 atoms, 6 k-points, bands at 1 k-point): 3.2 min on 32 vCPUs (AMD EPYC).", "Our DFT code, r²SCAN single point with band energies (60 atoms, 24 k-points, bands at 4 k-points): 23 s on 16 vCPUs (AMD EPYC).", "Our DFT code, r²SCAN DFPT Γ-point phonons, permittivity and Born charges with their ground state (60 atoms, 20 k-points, further k-points of its own for the field's response): 6.3 min on 16 vCPUs (AMD EPYC).", "pydefect, finite-size charge corrections, 17 runs: 2 to 4 s each on 4 vCPUs (AMD EPYC), summing to 50 s.", "Its runs, timed or not, include those on the perfect crystal, and the semilocal search for the defect's structures."]}}